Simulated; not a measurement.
{"formula": "Ba2Sb", "space_group": "Cmcm", "property": "relaxed structure and formation energy", "method": {"name": "r²SCAN+rVV10", "program": "dft"}, "notes": ["A learned potential took the relaxation's first steps, and DFT finished it. No distortion of lower symmetry was looked for, except any that an order of spins or orbitals brings, so the crystal may be unstable against one.", "The values with spin–orbit coupling rest on a further run, with no atom moved and the spins started along c. All the others leave it out.", "The hull is built from a list of measured and predicted phases of these elements, in the same method. Most of those were relaxed by a learned potential and then loosely by DFT, which in a few left the potential's cell as it was.", "The states at the Fermi level are averaged over about 0.1 eV.", "A label such as Ba1 counts that element's sites, in the structure's order.", "The formation energy is relative to bcc Ba and rhombohedral Sb."], "caution": "Some of these results are doubtful; see the notes after them.", "values": {"formation_energy_eV_per_atom": -1.057, "energy_above_hull_meV_per_atom": 65, "cohesive_energy_eV_per_atom": 3.47, "band_gap_eV": 0.0, "states_at_fermi_level_per_eV_per_atom": 0.28, "unenhanced_sommerfeld_coefficient_mJ_per_K2_per_mol_of_atoms": 0.67, "density_g_per_cm3": 4.92, "volume_Å3_per_atom": 44.61, "magnetic_order": "ferromagnetic", "kind_of_order_is_decided_in_this_method": false, "net_moment_μB_per_formula_unit": 0.89, "formation_energy_with_spin_orbit_eV_per_atom": -1.059, "band_gap_with_spin_orbit_eV": 0.0, "states_at_fermi_level_with_spin_orbit_per_eV_per_atom": 0.28, "dimensions_of_bonding": 3, "is_polar": false, "nearest_neighbours_Å": {"Ba–Sb": 3.51}, "neighbours": {"Ba1": "4 Sb at 3.55 Å and 6 Ba (2 at 3.77 and 4 at 4.31 Å)", "Ba2": "4 Sb (2 at 3.51 and 2 at 3.98 Å, the nearest two 90° apart) and 4 Ba at 4.31 Å [1 more Sb at 4.65 Å]", "Sb": "8 Ba (2 at 3.51, 4 at 3.55 and 2 at 3.98 Å) [1 more Ba at 4.65 Å]"}, "lowest_mixture_of_other_formulas": [{"formula": "Ba5Sb3", "space_group": "P6_3/mcm", "share_of_atoms": 0.889, "formation_energy_eV_per_atom": -1.262, "structure_is_from": "the Materials Project"}, {"formula": "Ba", "share_of_atoms": 0.111}], "energy_above_that_mixture_meV_per_atom": 65}, "measured": ["Measured on Ba2Sb (La2Sb type, I4/mmm): density 5.23 g/cm³ (X-ray diffraction)."], "structure": {"cell": {"a": 4.979, "b": 14.249, "c": 7.545}, "sites": [["Ba", "4a", 0, 0, 0], ["Ba", "4c", 0, 0.292, 0.25], ["Sb", "4c", 0, 0.6186, 0.25]], "relaxed_in": "r²SCAN+rVV10", "before_relaxation": {"source": "a calculated one from the Alexandria database", "space_group": "Cmcm", "cell": {"a": 5.01, "b": 14.506, "c": 7.627}, "sites": [["Ba", "4a", 0, 0, 0], ["Ba", "4c", 0, 0.2904, 0.25], ["Sb", "4c", 0, 0.6198, 0.25]]}}, "notes_on_the_results": {"notes": ["A rougher run with slight opposed spins ended close enough in energy to parallel spins that those may not be the lowest, so the kind of order isn't decided.", "Another structure of this formula, one from the Materials Project in space group I4/mmm, lies 43 meV per atom below the crystal. That structure has a formation energy of −1.099 eV per atom and 42.9 Å³ per atom, and is listed with 6 atoms in its primitive cell. On its own mesh of k-points, that structure's gap is zero in r²SCAN+rVV10. The Materials Project or the COD lists a sample in that space group.", "DFT often gives a metal weak moments that the real one lacks, so this one's may not be real.", "It has no gap, as the valence and conduction bands overlap, by at least 0.61 eV.", "With spin–orbit coupling it has no gap, as the valence and conduction bands, of both spins together, overlap by at least 0.25 eV. Without it there is none, as they overlap by at least 0.29 eV. The two overlaps come from different k-points, so a change in them needn't all be the coupling's."], "on_the_method": {"known_error": "On compounds with a large volume per atom in our tests, it missed measured formation enthalpies by 0.06 eV per atom and volumes by 1.7% on average. Its competing phases and elements may have used any of our builds. Put on one zero, their energies agreed within 0.13 meV per atom in nine of ten, but about one magnetic run in fifty ended in another state."}}, "run_times": {"relaxation_and_ground_state": ["The learned potential PET-MAD, first guess at the structure, which DFT may not use (6 atoms): 13 s on 4 vCPUs (AMD EPYC).", "r²SCAN+rVV10 single point, 4 runs (6 atoms): from 9 s (162 k-points, light settings) to 26 s (162 k-points, spin-polarised, light settings) on 4 vCPUs (Intel Xeon), summing to 71 s.", "r²SCAN+rVV10 single point, 10 runs (spin-polarised, light settings): from 11 s (6 atoms, 320 k-points) to 1.7 min (24 atoms, 80 k-points) on 16 vCPUs (Intel Xeon), summing to 4.8 min.", "r²SCAN+rVV10 relaxation, 4 runs (6 atoms): from 14 s (320 k-points, 5 steps) to 27 s (320 k-points, spin-polarised, 4 steps) on 16 vCPUs (Intel Xeon), summing to 71 s.", "r²SCAN+rVV10 single point with band energies, 3 runs (6 atoms, 320 k-points, spin-polarised): from 14 s to 21 s (both of those: bands at 25 k-points) on 16 vCPUs (Intel Xeon), summing to 55 s.", "r²SCAN+rVV10 single point with density of states (6 atoms, 72 k-points, 576-point k-mesh for the density of states, spin-polarised): 20 s on 16 vCPUs (Intel Xeon).", "r²SCAN+rVV10+SOC single point with density of states (6 atoms, 72 k-points, 576-point k-mesh for the density of states): 39 s on 16 vCPUs (Intel Xeon).", "r²SCAN+rVV10+SOC single point with band energies (6 atoms, 72 k-points, bands at 14 k-points): 14 s on 16 vCPUs (Intel Xeon).", "Together these used 2.3 vCPU-hours."]}}